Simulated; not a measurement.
{"formula": "NaCuCo2Cl6", "space_group": "C2/c", "property": "altermagnetism and spin splitting", "method": {"name": "r²SCAN+U+rVV10 (U = 2.3 eV on Co)", "program": "dft", "known_error": "Its classing of a given order agreed with a second analysis for all 137 antiferromagnets in our tests, so it is as sure as the calculated order and structure."}, "notes": ["In the calculated order, spins are opposed in all of the Co–Co pairs at 3.83 Å and in none at 4.82 Å. The real crystal's pattern can be another.", "The remaining notes are on the crystal's structure and ground state.", "r²SCAN binds monovalent Cu in halides too weakly against divalent Cu and the metal, by 0.3 to 0.5 eV for each Cu atom in our tests against measurement. So it makes the real CuCl, CuBr and CuI unstable, and halides with less Cu too stable.", "In our tests on five chlorides and bromides, the gap in r²SCAN with a U was up to 1.5 eV too narrow.", "r²SCAN+U+rVV10 can choose the wrong magnetic order, or give one to a crystal that really has none."], "structure": {"cell": {"a": 12.601, "b": 11.632, "c": 6.755, "beta": 109.56}, "sites": [["Na", "4e", 0, 0.1128, 0.25], ["Cu", "4e", 0, 0.7853, 0.25], ["Co", "8f", 0.1862, 0.422, 0.224], ["Cl", "8f", 0.1227, 0.2502, 0.0698], ["Cl", "8f", 0.1226, 0.0734, 0.6565], ["Cl", "8f", 0.1253, 0.422, 0.5101]], "relaxed_in": "r²SCAN+U+rVV10 (U = 2.3 eV on Co)", "starting_structure": "a calculated one from the Alexandria database"}, "values": {"is_altermagnet": false, "largest_spin_moment_within_a_sphere_μB": 2.57, "best_other_order_less_best_altermagnet_meV_per_magnetic_atom": -0.6}, "ground_state": {"method": "r²SCAN+U+rVV10", "program": "dft", "energy_above_hull_meV_per_atom": 71, "magnetic_order": "antiferromagnetic"}, "notes_on_the_results": {"notes": ["It isn't an altermagnet, since an inversion takes one spin's atoms to the other's, which makes the two spins' bands the same at every k-point. Of the orders that were searched, the best altermagnet lies 0.6 meV per Co higher. That compares the best order of each sort on the structure and k-points of the search's rougher runs, and so leaves out what each gains by relaxing."]}}